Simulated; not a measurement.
{"formula": "Nb", "space_group": "Im-3m", "property": "sound speeds, the Debye temperature, and rough estimates of the thermal conductivity", "method": {"name": "Christoffel's equation for sound, starting from the crystal as relaxed in PBE", "program": "dft", "run_in": "PBE", "by_quantity": ["Debye temperature, longitudinal speed of sound, transverse speed of sound: PBE, from the elastic constants"], "in_general": "The elastic constants, from strained cells in the ground state's own method, give the speeds and the Debye temperature. Cahill's model gives the conductivity of a glass, and Slack's formula a rough one for the crystal, with no scattering calculated and the anharmonicity guessed from Poisson's ratio. In our test on 51 measured crystals, with r²SCAN's elastic constants, Slack's was typically off by a factor of 2.6, either way. The ground state's own program gives the stresses. Our own scripts fit the elastic constants to them, and apply the published formulas."}, "structure": {"cell": {"a": 3.309}, "sites": [["Nb", "2a", 0, 0, 0]], "relaxed_in": "PBE", "starting_structure": "a measured one from the Crystallography Open Database"}, "values": {"longitudinal_sound_speed_of_a_polycrystal_in_km/s": 4.95, "shear_sound_speed_of_a_polycrystal_in_km/s": 1.8, "Debye_mean_of_the_sound_speeds_in_km/s": 1.99, "highest_sound_speed_in_any_direction_in_km/s": 5.38, "lowest_sound_speed_in_any_direction_in_km/s": 1.39, "acoustic_impedance_of_a_polycrystal_in_MRayl": 42.1, "Debye_temperature_from_the_elastic_constants_in_K": 225, "least_lattice_thermal_conductivity_at_300_K_by_Cahill's_model_in_W/(m_K)": 0.63, "lattice_thermal_conductivity_at_300_K_by_Slack's_formula_in_W/(m_K)": null}, "notes_on_the_results": {"notes": ["Sound, from the elastic constants by the DFT code's PBE: in a polycrystal 4.95 km/s lengthwise and 1.80 in shear, from a bulk modulus of 171 GPa, a shear modulus of 27.7 GPa and a density of 8.51 g/cm³. Its acoustic impedance is 42.1 MRayl.", "The three waves' speeds in km/s are 5.38, 1.39 and 1.39 along a. Over all directions they range from 1.39 to 5.38.", "Debye temperature: 225 K, from a mean speed of 1.99 km/s, which is over the single crystal's directions and weights the slowest waves most.", "Cahill's model gives 0.63 W/(m K) at 300 K for the conductivity that its lattice would have as a glass, which is roughly the least that it could have.", "In PBE it is a metal, whose electrons carry and scatter heat, so Slack's estimate is left out."]}, "run_times": {"this_calculation": ["PBE relaxation in a fixed cell for the elastic constants, 2 runs (1 atom, 28×28×28 k-mesh, 1 step): 6 to 11 s each on 4 vCPUs (AMD EPYC)."]}}